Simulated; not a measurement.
{"formula": "Cs2Hg5", "space_group": "C2/m", "property": "electric field gradients and quadrupole couplings", "method": {"name": "r²SCAN", "program": "dft", "known_error": "These runs use's own PAW data, which differ from the ground state's."}, "notes": ["The gradients are for atoms at rest. Vzz is the tensor's principal value of largest size. A coupling is the size of eQVzz/h, for the isotope's tabulated quadrupole moment Q (Stone, IAEA, INDC(NDS)-0833, 2021). A site's number counts its element's sites in the structure's order.", "Spin–orbit coupling is left out, which can move the gradients at and beside Hg. In our tests it moved some heavy elements' by next to nothing, and Bi's in Bi₂Se₃ by over half."], "caution": "Some of these results are doubtful; see the notes after them.", "values": {"sites": {"Cs": {"Vzz_1e21_V_per_m2": 3.44, "asymmetry": 0.75, "isotope": "133Cs", "quadrupole_coupling_size_MHz": 0.286, "highest_NQR_line_MHz": 0.058}, "Hg1": {"Vzz_1e21_V_per_m2": -26.4, "asymmetry": 0.23, "Vzz_axis": "towards a neighbouring Hg", "isotope": "201Hg", "quadrupole_coupling_size_MHz": 247, "highest_NQR_line_MHz": 125}, "Hg2": {"Vzz_1e21_V_per_m2": 3.69, "asymmetry": 0.35, "Vzz_axis": "at 26° to its shortest bond (to Hg)", "isotope": "201Hg", "quadrupole_coupling_size_MHz": 34.6, "highest_NQR_line_MHz": 17.6}, "Hg3": {"Vzz_1e21_V_per_m2": 19.4, "asymmetry": 0.73, "Vzz_axis": "at 85° to its shortest bond (to Hg)", "isotope": "201Hg", "quadrupole_coupling_size_MHz": 181, "highest_NQR_line_MHz": 98.3}}}, "structure": {"cell": {"a": 12.207, "b": 5.689, "c": 7.701, "beta": 104.32}, "sites": [["Cs", "4i", 0.3632, 0, 0.2141], ["Hg", "2a", 0, 0, 0], ["Hg", "4i", 0.0997, 0, 0.4094], ["Hg", "4i", 0.3233, 0, 0.6961]], "relaxed_in": "r²SCAN", "starting_structure": "a calculated one from the Alexandria database"}, "ground_state": {"method": "r²SCAN", "program": "dft", "energy_above_hull_meV_per_atom": 7, "magnetic_order": "none"}, "notes_on_the_results": {"notes": ["At Cs, a coarser mesh of k-points may change the gradient by up to a quarter, or by 0.04 × 10²¹ V/m² where it is small.", "We haven't compared a gradient at Hg1, Hg2 and Hg3 with measurement, so the known error doesn't cover it."]}, "run_times": {"this_property": ["r²SCAN single point with electric field gradients (7 atoms, 1,728 k-points): 76 s on 16 vCPUs (Intel Xeon).", "r²SCAN single point with electric field gradients on a coarser k-mesh as a check (7 atoms, 810 k-points): 97 s on 4 vCPUs (Intel Xeon).", "Together these used 27 vCPU-minutes."]}}